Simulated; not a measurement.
{"formula": "RbTlNpTe3", "space_group": "P2_1/m", "property": "magnetic ground state among collinear orders", "method": {"name": "r²SCAN+rVV10", "program": "dft", "known_error": "On compounds of Ce, Yb and the actinides in our tests, it told rightly whether a magnet has a net moment or is an antiferromagnet in 29 of 41, and gave moments to 30 of 43 that have no magnetic order."}, "notes": ["The moments are spins alone, and a site's is that within a sphere whose radius is about 0.4 of its atom's shortest bond.", "A label such as Te1 counts that element's sites, in the structure's order.", "The values with spin–orbit coupling rest on a further run, with no atom moved and the spins started along c. All the others leave it out. A small change in an actinide's spin doesn't show that the coupling matters little.", "A partly filled 5f shell has several states in r²SCAN, and a calculation can end in one that is up to 0.1 eV per atom above the lowest, with another gap and another ranking of the magnetic orders. In our tests, r²SCAN's volumes for metals with moments on uranium, plutonium or americium ran from 6% too small to 15% too large.", "The moments on neptunium are the spins alone, without the orbital moment, which opposes the spin and is usually as large or larger. The real moments on neptunium, and their order, may be quite different, and in many such metals they vanish.", "DFT can miss strong correlation in the 5f bands of neptunium, so the real states at the Fermi level may be quite different.", "r²SCAN+rVV10 can give a metal moments that are too large, or that the real one lacks, and can choose the wrong order."], "caution": "Some of these results are doubtful; see the notes after them.", "structure": {"cell": {"a": 10.091, "b": 4.409, "c": 10.37, "beta": 103.43}, "sites": [["Rb", "2e", 0.1784, 0.25, 0.2162], ["Tl", "2e", 0.1187, 0.25, 0.5457], ["Np", "2e", 0.6517, 0.25, 0.1618], ["Te", "2e", 0.1296, 0.25, 0.8427], ["Te", "2e", 0.5647, 0.25, 0.8524], ["Te", "2e", 0.6722, 0.25, 0.4632]], "relaxed_in": "r²SCAN+rVV10", "starting_structure": "a calculated one from the Alexandria database"}, "values": {"magnetic_order": "antiferromagnetic", "kind_of_order_is_decided_in_this_method": false, "net_moment_μB_per_formula_unit": 0.0, "site_moments_μB": {"Np": [3.62, -3.62], "Te1": [0.07, -0.07], "Te2": [0.14, -0.14], "Te3": [0.06, -0.06]}, "with_spin_orbit": {"sizes_of_spin_moments_μB": {"Np": 3.36}}, "without_it_on_the_same_k_points": {"sizes_of_spin_moments_μB": {"Np": 3.61}}, "list_of_orders": [{"order": "the ground state's order (spins opposed in none of the Np–Np pairs at 4.42 Å, none at 4.52 Å, all at 8.62 Å and none at 8.73 Å)", "energy_meV_per_magnetic_atom": -6.1}, {"order": "spins opposed in none of the Np–Np pairs at 4.42 Å, none at 4.52 Å, all at 8.62 Å and all at 8.73 Å", "energy_meV_per_magnetic_atom": -4.5}, {"order": "parallel spins", "energy_meV_per_magnetic_atom": 0}, {"order": "spins opposed in none of the Np–Np pairs at 4.42 Å, none at 4.52 Å, none at 8.62 Å and all at 8.73 Å", "energy_meV_per_magnetic_atom": 1.1}, {"order": "spins opposed in all of the Np–Np pairs at 4.42 Å, half at 4.52 Å, half at 8.62 Å and half at 8.73 Å", "energy_meV_per_magnetic_atom": 25}]}, "ground_state": {"method": "r²SCAN+rVV10", "program": "dft", "energy_above_hull_meV_per_atom": 76}, "notes_on_the_results": {"notes": ["By their coarse meshes of k-points, the list's energies can be several meV off.", "The magnetic order is undecided, since the lowest states are too close to rank with confidence. One of them has a net moment of 3.5 μB per formula unit, and the values are for another. Spins are parallel out to 7.72 Å, and opposed in all of the Np–Np pairs at 8.57 Å and in none at 8.75 Å. The spins form (001) layers 3.3 to 6.8 Å apart, two up and two down.", "This is the lowest state found from ten collinear starts. The list's distances and energies, per Np, are from rougher runs with fewer k-points, on the structure relaxed from parallel spins. With the two compared states relaxed and with the full k-points, this state lies 2.1 meV per Np below parallel spins. The list leaves out further states, from +15.7 up.", "Spin–orbit coupling takes the ground state's density of states at the Fermi level from 0.25 to 0.44 per eV per atom."]}}